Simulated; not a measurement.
{"formula": "Cd2Si2As3P", "space_group": "C2", "property": "Seebeck coefficient against doping and temperature", "of": {"carriers": "holes"}, "method": {"name": "Boltzmann equation at a constant relaxation time, on HSE06's bands with spin–orbit coupling, as our own script fitted them to its levels and r²SCAN's", "program": "The DFT code and BoltzTraP2 26.3.1"}, "notes": ["BoltzTraP2 interpolated the bands from 528 k-points that symmetry leaves distinct, and misses further points near the edges by about 3 meV.", "Each mass is that of one parabolic band with as many holes and the same conductivity or Seebeck coefficient.", "The values without an axis are for grains of all orientations side by side. In so low a symmetry the axes are the conductivity's principal ones, which are found anew at each doping and temperature.", "While one sign of carrier conducts, the coefficient depends on how the relaxation time changes with energy, and not on its length. The second set of values has scattering in proportion to the density of states, which in doped crystals missed measurements by more, nearly always falling short, and sometimes had the wrong sign.", "Doping only moves the Fermi level in the static crystal's bands, which is crude at 10²¹ per cm³. Phonon drag and polarons are left out, and whether the crystal can be so doped or so heated isn't calculated.", "The remaining notes are on the crystal's structure and ground state.", "The gap in r²SCAN is typically 20 to 30% too narrow, by our tests."], "caution": "Some of these results are doubtful; see the notes after them.", "values": {"net_doping_per_cm3": [1e+18, 1e+19, 1e+20, 1e+21], "seebeck_coefficient_microvolt_per_K": {"300 K": [365, 193, 102, 63], "600 K": [540, 351, 203, 107], "900 K": [655, 460, 280, 139]}, "seebeck_coefficient_with_scattering_by_density_of_states_microvolt_per_K": {"300 K": [274, 100, 15, -4], "600 K": [398, 208, 60, 2], "900 K": [493, 297, 122, 20]}, "seebeck_coefficient_by_axis_microvolt_per_K": {"best conducting": {"300 K": [352, 180, 87, 56], "600 K": [511, 321, 174, 101], "900 K": [621, 426, 249, 143]}, "second": {"300 K": [390, 215, 111, 64], "600 K": [563, 372, 214, 107], "900 K": [668, 471, 288, 136]}, "third": {"300 K": [377, 205, 125, 68], "600 K": [580, 391, 244, 112], "900 K": [698, 502, 318, 138]}}, "conductivity_over_relaxation_time_1e18_per_ohm_m_s": {"300 K": [0.088, 0.8, 6.0, 41], "600 K": [0.063, 0.61, 5.3, 37], "900 K": [0.046, 0.46, 4.3, 32]}, "conductivity_over_relaxation_time_by_axis_1e18_per_ohm_m_s": {"best conducting": {"300 K": [0.16, 1.4, 8.8, 43], "600 K": [0.095, 0.91, 7.1, 38], "900 K": [0.06, 0.59, 5.2, 33]}, "second": {"300 K": [0.061, 0.6, 5.5, 41], "600 K": [0.053, 0.53, 4.9, 36], "900 K": [0.043, 0.42, 4.0, 32]}, "third": {"300 K": [0.046, 0.43, 3.6, 40], "600 K": [0.04, 0.39, 3.8, 36], "900 K": [0.036, 0.36, 3.5, 31]}}, "undoped_seebeck_coefficient_microvolt_per_K": {"900 K": -319}, "undoped_seebeck_coefficient_with_scattering_by_density_of_states_microvolt_per_K": {"900 K": -649}, "undoped_seebeck_coefficient_by_axis_microvolt_per_K": {"best conducting": {"900 K": -240}, "second": {"900 K": -406}, "third": {"900 K": -317}}, "undoped_conductivity_over_relaxation_time_1e18_per_ohm_m_s": {"900 K": 0.0001}, "undoped_conductivity_over_relaxation_time_by_axis_1e18_per_ohm_m_s": {"best conducting": {"900 K": 0.00012}, "second": {"900 K": 0.00011}, "third": {"900 K": 8.9e-05}}, "undoped_carriers_of_each_sign_per_cm3": {"900 K": 780000000000000.0}, "fermi_level_below_the_valence_band_top_eV": {"300 K": [-0.04, 0.03, 0.14, 0.32], "600 K": [-0.17, -0.04, 0.1, 0.3], "900 K": [-0.34, -0.16, 0.03, 0.26]}, "conductivity_mass_in_electron_masses": {"300 K": [0.32, 0.35, 0.47, 0.69], "600 K": [0.45, 0.46, 0.54, 0.76], "900 K": [0.61, 0.61, 0.66, 0.88]}, "seebeck_mass_in_electron_masses": {"300 K": [0.37, 0.42, 0.79, 2.1], "600 K": [0.72, 0.76, 1.1, 1.9], "900 K": [1.2, 1.2, 1.3, 1.8]}, "highest_power_factor_over_relaxation_time_1e10_W_per_m_K2_s": {"300 K": 16, "600 K": 42, "900 K": 62}, "doping_at_that_power_factor_per_cm3": {"300 K": 1e+21, "600 K": 9e+20, "900 K": 9e+20}, "seebeck_coefficient_at_that_power_factor_microvolt_per_K": {"300 K": 63, "600 K": 110, "900 K": 144}, "with_a_coefficient_of_at_least_100_microvolt_per_K": {"highest_power_factor_over_relaxation_time_1e10_W_per_m_K2_s": {"300 K": 6.4}, "doping_at_that_power_factor_per_cm3": {"300 K": 1e+20}, "seebeck_coefficient_at_that_power_factor_microvolt_per_K": {"300 K": 100}}, "gap_of_these_bands_eV": 1.7}, "structure": {"cell": {"a": 12.241, "b": 5.881, "c": 5.841, "beta": 117.92}, "sites": [["Cd", "4c", 0.1211, 0, 0.8625], ["Si", "4c", 0.1229, 0.5128, 0.378], ["As", "2a", 0, 0.3002, 0], ["As", "4c", 0.2496, 0.7607, 0.2888], ["P", "2b", 0, 0.7113, 0.5]], "relaxed_in": "r²SCAN", "starting_structure": "a calculated one from the Open Quantum Materials Database"}, "ground_state": {"method": "r²SCAN", "program": "dft", "energy_above_hull_meV_per_atom": 3, "magnetic_order": "none"}, "notes_on_the_results": {"notes": ["The bands are r²SCAN's, corrected by a fit to HSE06's own levels at 42 k-points. Near the edges the fit misses a point that is left out of it by about 2 meV, on average.", "The bands have a gap of 1.70 eV, against a gap of 1.35 eV in r²SCAN with spin–orbit coupling.", "Within 0.3 eV of their top, the valence bands have maxima at Γ (one valley), at Γ (one valley, 0.24 eV lower) and at a point near k = (0, 0.61, 0) (2 valleys, 0.29 eV lower). Here k is in the reciprocal axes of the conventional cell. Valleys with a barrier of under 15 meV between them count as one.", "The undoped values hang on the gap, and the coefficient above all on the assumption that electrons and holes have the same relaxation time. At 900 K they hold only for a perfect crystal, since a real one's defects can outnumber so few carriers. At 900 K the coefficient can be tens of μV/K off, since the sums count no state over 18 kT from the Fermi level. At 300 and 600 K the gap is too wide for the sums to give them.", "The highest power factor is sought among the dopings of 10¹⁷ to 10²¹ per cm³ that give the coefficient the carriers' own sign, and leave the Fermi level within 0.5 eV of the gap. At 300 K it is still rising at one of those limits. At 300 K its coefficient is under 100 μV/K in size, so the carriers' own conduction of heat would leave a poor thermoelectric."], "on_the_method": {"known_error": "In our only tests with gaps over 1 eV in r²SCAN, on three oxides and TiCoSb, whose gaps reach 2.2 eV, it fell short of all 14 measured coefficients, typically by a third."}}, "run_times": {"this_property": ["r²SCAN+SOC single point with band energies, 8 runs (8 atoms, 60 k-points): from 12 s (bands at 9 k-points) to 42 s (bands at 128 k-points) on 16 vCPUs (AMD EPYC), summing to 3.8 min.", "Gaussian-process model of a hybrid's correction to the bands, 3 runs: 3 to 4 s each on 4 vCPUs (Intel Xeon), summing to 11 s.", "HSE06+SOC single point with band energies, 2 runs (8 atoms, 24 k-points, light settings): 2.4 min (bands at 15 k-points) and 3.1 min (bands at 18 k-points) on 16 vCPUs (AMD EPYC).", "BoltzTraP2, band interpolation and Boltzmann transport (8 atoms, 14 bands, 528 irreducible k-points): 32 s on 4 vCPUs (Intel Xeon).", "BoltzTraP2, band interpolation and search for valleys (8 atoms, 14 bands, 528 irreducible k-points): 27 s on 4 vCPUs (Intel Xeon).", "Together these used 2.5 vCPU-hours."]}}